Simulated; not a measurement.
{"formula": "LiMnV(PO4)2F2", "space_group": "P1", "property": "effective masses", "method": {"name": "r²SCAN+U without spin–orbit coupling or phonons, as the bare bands' conductivity masses, averaged over each edge's carriers at 300 K", "program": "The DFT code and BoltzTraP2 26.3.1"}, "notes": ["A carrier's mass is the harmonic mean over directions.", "The distance to the next band is the least at one k-point, among the states within 0.1 eV of the edge.", "The moments are held in their order, which a real crystal may have lost at 300 K. Another order, even of nearly the same energy, can halve or double a heavy mass.", "Values are capped at 50 mₑ. A heavier mass is only rough, and the interpolation's noise can make it far too light.", "These masses can depend strongly on the U, and with the same U two codes differed by a quarter in one of our tests. Real carriers in such a crystal may hop as small polarons, which are left out.", "The remaining notes are on the crystal's structure and ground state.", "In our tests on oxides, the gap in r²SCAN with a U missed measured ones by 0.5 eV on average, and was about as often too wide as too narrow.", "r²SCAN+U can choose the wrong magnetic order, or give one to a crystal that really has none."], "caution": "Some of these results are doubtful; see the notes after them.", "values": {"electron_mass_mₑ": 1.8, "electron_masses_by_direction_mₑ": {"at 5° from [11−1]": 0.83, "at 25° from [1−10]": 2.4, "at 23° from [111]": "over 50"}, "electron_density_of_states_mass_mₑ": 3.2, "effective_density_of_conduction_states_at_300_K_per_cm3": 1.4e+20, "distance_to_the_next_conduction_band_of_its_spin_eV": 0.17, "hole_mass_mₑ": "over 50", "hole_masses_by_direction_mₑ": {"at 14° from b": 32, "at 17° from [1−1−1]": "over 50", "at 18° from the normal to the bc plane": "over 50"}, "hole_density_of_states_mass_mₑ": 19, "effective_density_of_valence_states_at_300_K_per_cm3": 2.1e+21, "distance_to_the_next_valence_band_of_its_spin_eV": 0.39}, "structure": {"cell": {"a": 5.093, "b": 5.187, "c": 7.252, "alpha": 109.2, "beta": 104.51, "gamma": 96.75}, "sites": [["Li", "1a", 0, 0, 0], ["Mn", "1a", 0.587, 0.9414, 0.3377], ["V", "1a", 0.0796, 0.4384, 0.8272], ["P", "1a", 0.5218, 0.5649, 0.593], ["P", "1a", 0.6343, 0.3203, 0.0752], ["O", "1a", 0.3187, 0.2382, 0.9662], ["O", "1a", 0.354, 0.5759, 0.7476], ["O", "1a", 0.4437, 0.2708, 0.4314], ["O", "1a", 0.4438, 0.7825, 0.5037], ["O", "1a", 0.7255, 0.1011, 0.1641], ["O", "1a", 0.7271, 0.6173, 0.2328], ["O", "1a", 0.7964, 0.2895, 0.9162], ["O", "1a", 0.8303, 0.6526, 0.7266], ["F", "1a", 0.1955, 0.7549, 0.0812], ["F", "1a", 0.9611, 0.1323, 0.5845]], "relaxed_in": "r²SCAN+U (U = 1.7 eV on Mn and 1 eV on V)", "starting_structure": "a calculated one from the Materials Project"}, "ground_state": {"method": "r²SCAN+U", "program": "dft", "energy_above_hull_meV_per_atom": 3, "magnetic_order": "antiferromagnetic", "kind_of_order_is_decided_in_this_method": false}, "notes_on_the_results": {"notes": ["Electrons: 0.83 mₑ at 5° from [11−1], 2.43 at 25° from [1−10] and 66 at 23° from [111], with a harmonic mean of 1.83. Their density-of-states mass, with all bands and valleys, is 3.18 mₑ. At the edge's own wavevector, the next band of its spin lies 0.27 eV higher. Among the states within 0.1 eV of the edge, that vertical distance falls to about 0.17 eV.", "Holes: 32.5 mₑ at 14° from b, 67 at 17° from [1−1−1] and 110 at 18° from the normal to the bc plane, with a harmonic mean of 55. Their density-of-states mass, with all bands and valleys, is 19.4 mₑ. At the edge's own wavevector, the next band of its spin lies 0.53 eV lower. Among the states within 0.1 eV of the edge, that vertical distance falls to about 0.39 eV.", "The gap of these bands, 1.35 eV, is well under HSE06's, 3.07, but HSE06 can overstate the gaps of such compounds, so either may be the nearer.", "The magnetic cell is twice as large as the crystal's primitive cell. That folds the bands, so the next band can be the same one, brought from another wavevector.", "The remaining notes are on the crystal's structure and ground state.", "The magnetic order is undecided, since the lowest states are too close to rank with confidence.", "The gap depends on the order: in r²SCAN+U and on the same k-points, another state, with a net moment of 5.0 μB per formula unit, has a gap that is 0.24 eV narrower."], "on_the_method": {"known_error": "We have no test on magnets or on bands as narrow as its holes', whose masses depend strongly on the functional and the U, and whose real carriers often hop as small polarons."}}, "run_times": {"this_property": ["r²SCAN+U single point with band energies, 6 runs (30 atoms, 140 k-points, spin-polarised): from 61 s (bands at 1 k-point) to 4.9 min (bands at 320 k-points) on 16 vCPUs (Intel Xeon), summing to 15 min.", "BoltzTraP2, band interpolation and Boltzmann transport (30 atoms, 10 bands, 615 irreducible k-points): 8 s on 4 vCPUs (Intel Xeon).", "Together these used 4.1 vCPU-hours."]}}